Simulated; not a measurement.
{"fragment": "cyclo[CH2CH2CHCHCH2CHCHCH]", "formula": "C8H11", "face": "Rh(211)", "about": "Part of a network of reactions for the thermal atomic layer deposition of Rh on itself. The slab was cut from the crystal at rev-vdW-DF2's lattice (a = 3.811 Å), and is 8.4 Å thick, with its lowest 50% of atoms held. It has (111) terraces three atoms wide, between (100) steps. In rev-vdW-DF2's tests of this slab with Cl, CO and an adatom, a finer k-mesh than the energies' moved an energy of adsorption by up to 0.02 eV (1.3%), a wider cell (where the site was the same) by 0.006 eV (0.4%), and more held layers by 0.03 eV (1.7%), where the percentages are of those energies' mean size. The clean slab has no moment in rev-vdW-DF2, but r²SCAN+rVV10 has a magnetic state that is 2 meV an atom lower, which isn't used.", "method": "Plane-wave PAW DFT. rev-vdW-DF2 made the structures and vibrations, from starts that learned potentials proposed, and r²SCAN+rVV10, optB88-vdW and RPBE are single points on those structures. optB88-vdW is close kin to rev-vdW-DF2, so their agreement shows little, and RPBE has no dispersion, so it binds large fragments too weakly. A star marks what is adsorbed. Each fragment is alone in its cell on a clean face, where a film that grows is crowded and rough. Energies are electronic, with no zero-point energy unless they say so. The slab is Rh72, with its lowest 36 atoms held, in a cell of 1.07 nm² by 25 Å, with a dipole correction. Its k-mesh is 2×2 shifted for structures and 3×3 for energies, which are extrapolated from a Gaussian smearing of 0.2 eV. Each energy had a search for lower electronic states. rev-vdW-DF2's also tested for a magnet, and the other methods have spin only where it found one. Free molecules and solids were relaxed in rev-vdW-DF2 too, in cells and meshes of their own, and each method has one cutoff for them and the slab. Atoms count as bonded within 1.22 times the sum of their covalent radii plus 0.1 Å, and hollows of different stacking aren't told apart. Wavenumbers are with the slab held still, so by the reduced mass the stretch of a bond to one of its atoms is too low, by up to about half where that atom is much the lighter.", "search": "The learned potential PET-MAD relaxed 112 starts, which were made by docking it at random sites. It then tried 96 changes to the lowest. Another learned potential relaxed 144 more starts. DFT relaxed 5 of the proposed structures.", "known_errors": ["Against 9 binding energies of H, O and small molecules on Ru, Rh and Ir, derived from measurements, the mean absolute error was 0.33 eV (29% of the mean size) in rev-vdW-DF2, 0.49 (43%) in r²SCAN+rVV10, 0.33 (29%) in optB88-vdW and 0.29 (25%) in RPBE. In rev-vdW-DF2, all of them were too strong. RPBE's error is mostly that of NH₃ and two alkanes, which it binds too weakly or not at all. In rev-vdW-DF2, 7 differences between them of over 0.2 eV (0.61 on average) were 25% off, and 100% had the right sign. So rev-vdW-DF2 missed our pass mark (0.2 eV and 25%, with differences under 50% off and 85% right in sign). Trends between faces are barely tested. No measured case had a halogen, a precursor or a large ligand, or was on Mo or a compound.", "A random 75 early fragments were searched again, about three times as hard and from another seed. In rev-vdW-DF2 that found a state over 0.1 eV lower (3% of a mean formation energy) in 6 of them, by at most 0.8 eV. The larger ones among them had had about 50 to 65 starts on PET-MAD, where later ones have 112."], "first_starts_that_became_something_else_on_PET-MAD": {"cyclo[CCHCH2CH2CHCHCH2CH]* + H*": 3, "cyclo[CCH2CHCHCH2CH2CHCH]* + H*": 3, "cyclo[CCH2CHCHCHCH2CH2CH]* + H*": 3, "[CH]1[CH][CH]2[CH2][CH2][CH]2[CH][CH2]1*": 2, "others": 3}, "formation_energy_eV": {"reaction": "8 CH4(g) → cyclo[CH2CH2CHCHCH2CHCHCH]* + 10.5 H2(g)", "rev-vdW-DF2": 5.61, "r²SCAN+rVV10": 6.23, "optB88-vdW": 5.61, "RPBE": 8.63, "range": "3.02 eV, 46% of their mean size (0.62 eV without RPBE)", "signs": "agree"}, "in_rev-vdW-DF2": {"bonded": "C to 2 Rh; C to 1 Rh (×4)", "bonds_to_the_slab_Å": {"C1–Rh(s)": [2.41, 2.45], "C3–Rh(s)": [2.1], "C8–Rh(s)": [2.23], "C10–Rh(s)": [2.19], "C18–Rh(s)": [2.1]}, "own_bonds_Å": {"C1–C3": 1.44, "C3–C5": 1.52, "C5–C8": 1.52, "C8–C10": 1.41, "C10–C12": 1.51, "C12–C15": 1.53, "C1–C18": 1.45, "C15–C18": 1.52}, "bader_charge_e": -0.12, "bader_charges_e": {"C1": -0.11, "C3": -0.09, "C5": 0.06, "C8": -0.09, "C10": -0.09, "C12": 0.04, "C15": 0.06, "C18": -0.09}, "work_function_eV": {"clean": 5.15, "with_it": 4.22}, "d_band_centre_of_the_bonded_atoms_when_clean_eV": -1.69, "largest_move_of_a_slab_atom_Å": 0.28, "wavenumbers_cm-1": "64 84 90 181 201 249 268 307 314 363 386 440 532 559 647 672 716 755 785 806 816 830 852 921 938 964 995 1005 1035 1127 1156 1184 1200 1216 1245 1294 1297 1327 1345 1356 1368 1381 1398 1418 1434 1462 2703 2871 2877 2893 2925 2953 2958 2971 2980 2986 3037", "poses_and_their_eV_above_it_on_the_structures_mesh": [["C to 2 Rh; C to 1 Rh (×4)", 0.0], ["C to 1 Rh (×5)", 0.01], ["C to 1 Rh (×4); C to 2 Rh; H to 1 Rh", 0.12], ["C to 2 Rh; C to 1 Rh (×4)", 0.2], ["C to 1 Rh (×5)", 0.24]], "structure_Å": "C1 0.00 0.00 1.98; H2 0.77 0.78 1.96; C3 0.51 -1.34 2.11; H4 1.54 -1.37 2.50; C5 -0.31 -2.56 2.50; H6 0.41 -3.40 2.55; H7 -0.71 -2.44 3.53; C8 -1.44 -3.02 1.59; H9 -1.41 -4.10 1.39; C10 -2.72 -2.45 1.47; H11 -3.51 -3.17 1.17; C12 -3.32 -1.28 2.20; H13 -4.00 -0.73 1.51; H14 -4.01 -1.71 2.96; C15 -2.43 -0.26 2.92; H16 -3.11 0.50 3.33; H17 -1.96 -0.74 3.80; C18 -1.35 0.49 2.15; H19 -1.35 1.57 2.37; Rh(s) -1.36 0.47 0.05; Rh(s) 0.79 -1.26 0.03; Rh(s) -1.69 -2.15 -0.45"}, "run_times": ["a search for a fragment's poses with the learned potential PET-MAD (91 atoms): 560 s on 16 vCPUs (AMD EPYC).", "relaxations with a learned potential, and not DFT (91 atoms): 27 s on one shared H100.", "rev-vdW-DF2 relaxation of a slab, 6 runs (72 to 91 atoms): 34 to 495 s each on 16 vCPUs (AMD EPYC, Intel Xeon).", "rev-vdW-DF2 single point on a slab, with a search for lower electronic states, 4 runs (72 to 91 atoms): 25 to 487 s each on 16 vCPUs (AMD EPYC, Intel Xeon).", "r²SCAN+rVV10 single point on a slab, with a search for lower electronic states, 2 runs (72 to 91 atoms): 122 to 163 s each on 16 vCPUs (AMD EPYC).", "optB88-vdW single point on a slab, with a search for lower electronic states, 2 runs (72 to 91 atoms): 38 to 101 s each on 16 vCPUs (AMD EPYC, Intel Xeon).", "RPBE single point on a slab, with a search for lower electronic states, 2 runs (72 to 91 atoms): 29 to 49 s each on 16 vCPUs (AMD EPYC).", "rev-vdW-DF2 force constants of an adsorbate by finite differences in the DFT code, 4 runs (91 atoms): 555 to 1,206 s each on 16 vCPUs (AMD EPYC, Intel Xeon)."]}